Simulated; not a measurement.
{"step": "HI* → H* + I*", "covered_by": "Me-amd*, 4 in the cell, or 2.5 a nm²", "abbreviations": {"Me-amd": "N,N'-dimethylacetamidinate, C4H9N2"}, "face": "Ir(111)", "about": "Part of a network of reactions for the thermal atomic layer deposition of Ir on itself. The slab was cut from the crystal at rev-vdW-DF2's lattice (a = 3.859 Å), and is 11.1 Å thick, with its lowest 67% of atoms held. In rev-vdW-DF2's tests of this slab with Cl, CO and an adatom, a finer k-mesh than the energies' moved an energy of adsorption by up to 0.02 eV (1.0%), a wider cell (where the site was the same) by 0.05 eV (2.3%), and more held layers by 0.06 eV (2.9%), where the percentages are of those energies' mean size.", "method": "Plane-wave PAW DFT in our DFT code. rev-vdW-DF2 made the structures and vibrations, from starts that learned potentials proposed, and r²SCAN+rVV10, optB88-vdW and RPBE are single points on those structures. optB88-vdW is close kin to rev-vdW-DF2, so their agreement shows little. RPBE has no dispersion, so it binds large fragments too weakly, to the slab and to each other. A star marks what is adsorbed. Energies are electronic, with no zero-point energy unless they say so. PET-MAD ran with D3 dispersion. The slab is Ir150, with its lowest 100 atoms held, in a cell of 1.61 nm² by 30 Å, with a dipole correction. Its k-mesh is 2×2 shifted for structures and 3×3 shifted for energies, which are extrapolated from a Gaussian smearing of 0.2 eV. Each energy had a search for lower electronic states. rev-vdW-DF2's also tested for a magnet, and the other methods have spin only where it found one. In a bond or a structure the slab's atoms are marked (s) and the layer's (l), and z is from the slab's highest atom under the layer alone. Atoms count as bonded within 1.22 times the sum of their covalent radii plus 0.1 Å, and hollows of different stacking aren't told apart. Wavenumbers are with the slab held still, so by the reduced mass the stretch of a bond to one of its atoms is too low, by up to about half where that atom is much the lighter. The layer is held still too, so the stretch of a heavy atom's bond to one of its light atoms can be several times too low. The layer's copies are spectators, and whatever the equation names is added to them. Every structure has that same count, which stay whole on the slab but are arranged anew, and its energy is taken against the layer alone, as its own search arranged it, which needn't be the lowest way. What is added can squeeze the spectators into the rest of a small cell, which can cost more than on a wide face at this coverage. Only a metal atom that is added, bare or in a complex, may bond to spectators, and not if one of its ligands is their like. Any other bond to one counts as another species, and so as another step. Whether such a layer would form, or last at a process's temperature, isn't tested here. Each reactant and product is at its lowest found, in a cell of its own with the whole layer.", "the_layer_alone_in_rev-vdW-DF2": {"copies_by_their_bonds": {"N to 1 Ir (×2)": 4}}, "search": "The learned potential PET-MAD began 18 scans and 40 guesses with the bonds half made, tried tops in 80 further arrangements of the spectators, and refined the lowest. DFT tried 3 of its lowest paths, and a lower one may exist. Moves between sites, of the spectators too, are taken to be faster than the step.", "known_errors": ["Against 15 barriers of small molecules on Ru, Rh, Ir and NiAl, derived from measurements (three are those of functionals that match molecular beams, one of them RPBE), the mean absolute error was 0.41 eV (46% of the mean size) in rev-vdW-DF2, 0.50 (55%) in r²SCAN+rVV10, 0.35 (39%) in optB88-vdW and 0.16 (18%) in RPBE. On average rev-vdW-DF2 put the 7 from the gas 0.56 eV (77%) too low, the 5 splittings on the surface 0.29 eV (31%) too low and the 3 recombinations 0.28 eV (22%) too high. In rev-vdW-DF2, 29 differences between them of over 0.2 eV (0.87 on average) were 58% off, and 86% had the right sign. So rev-vdW-DF2 missed our pass mark (0.2 eV and 25%, with differences under 50% off and 85% right in sign). RPBE met it. Trends between faces are barely tested. No measured case had a halogen, a precursor or a large ligand, or was on Mo or a silicide.", "That check is of clean faces. Among spectators only two values were checked, water's binding among O on Ru and CO's barrier to burning among O on Rh (with 0.44 of a layer, against the measured 0.5), and the mean absolute error was 0.18 eV (20% of the mean size) in rev-vdW-DF2, 0.33 (37%) in r²SCAN+rVV10, 0.18 (21%) in optB88-vdW and 0.27 (30%) in RPBE. These are too few for a pass.", "A lower arrangement may exist. A fragment that is no step's reactant has seldom had such a start.", "Of 161 random states and tops on covered faces, a search twice as long from another seed found one lower by over 0.1 eV for 29 (18%), by 1.12 eV at most, and only a higher one for 25. It found one for 1 of the 2 that had none.", "In 14 random cases with no spin in the narrower cells, VASP's r²SCAN+rVV10 gave the saddles' heights over their two ends within 0.008 eV of this program's on average (1.0% of their mean size), and 0.04 eV at worst."], "outcome": "The top is a saddle that was converged on DFT's forces, with a negative curvature along its mode. DFT relaxations from its two sides gave the structures before and after it. Those could stop at 0.05 eV/Å, so either may be a shelf and no true minimum. The saddle's mode hardly changes the reacting I–H distance, so it's mainly another motion, such as a turn, a slide or an approach to the slab.", "top_above_the_reactants_eV": {"covered": {"rev-vdW-DF2": 0.25, "r²SCAN+rVV10": 0.23, "optB88-vdW": 0.24, "RPBE": 0.23, "range": "0.02 eV, 8% of their mean size (0.02 eV without RPBE)"}}, "top_above_the_free_molecule_eV": {"covered": {"rev-vdW-DF2": -0.37, "r²SCAN+rVV10": -0.44, "optB88-vdW": -0.48, "RPBE": 0.24, "range": "0.72 eV, 188% of their mean size (0.11 eV without RPBE)", "signs": "differ, but only by RPBE's"}}, "top_above_the_products_eV": {"covered": {"rev-vdW-DF2": 1.97, "r²SCAN+rVV10": 2.26, "optB88-vdW": 1.83, "RPBE": 1.64, "range": "0.62 eV, 32% of their mean size (0.43 eV without RPBE)"}}, "reaction_energy_eV": {"covered": {"rev-vdW-DF2": -1.71, "r²SCAN+rVV10": -2.02, "optB88-vdW": -1.59, "RPBE": -1.41, "range": "0.61 eV, 36% of their mean size (0.43 eV without RPBE)", "signs": "agree"}, "clean": {"rev-vdW-DF2": -1.79, "r²SCAN+rVV10": -2.01, "optB88-vdW": -1.71, "RPBE": -1.63}}, "rates": {"about": "By transition-state theory, at kT/h over the highest in free energy of the top and the two sides, with no tunnelling, diffusion or count of equivalent paths. Where two fragments meet, a constant is per site, and is to be multiplied by both coverages. The adsorbate's atoms vibrate harmonically on a rigid slab, with imaginary modes and those under 50 cm⁻¹ raised to that, which understates the entropy of what is loosely bound. They leave out the layer's own vibrations and the entropy of its arrangements.", "°C": [200, 300, 400], "forward": {"rev-vdW-DF2_zero_point_change_to_the_top_eV": 0.0, "rev-vdW-DF2_prefactor_over_the_top_at_300_°C_per_s": "1.0e+13", "log10_rate_constant_per_s": {"rev-vdW-DF2": [10.3, 10.8, 11.1], "r²SCAN+rVV10": [10.5, 11.0, 11.3], "optB88-vdW": [10.4, 10.9, 11.2], "RPBE": [10.6, 11.0, 11.3], "range": [0.3, 0.2, 0.2], "range_without_RPBE": [0.2, 0.2, 0.2]}}, "backward": {"rev-vdW-DF2_zero_point_change_to_the_top_eV": -0.05, "rev-vdW-DF2_prefactor_over_the_top_at_300_°C_per_s": "6.3e+13", "log10_rate_constant_per_s": {"rev-vdW-DF2": [-6.6, -3.0, -0.5], "r²SCAN+rVV10": [-9.7, -5.6, -2.6], "optB88-vdW": [-5.2, -1.8, 0.6], "RPBE": [-3.2, -0.1, 2.0], "range": [6.5, 5.5, 4.6], "range_without_RPBE": [4.5, 3.8, 3.2]}}, "from_the_gas": {"about": "Of an ideal gas that is trapped at every collision, and then either leaves or takes this step, on 15 sites a nm². It assumes a free way to where the path begins, which may be a ready hole in the layer, so the real chance may be orders of magnitude lower.", "collisions_per_site_and_s_at_10_Pa": [7100.0, 6500.0, 6000.0], "log10_chance_per_collision_if_the_way_in_is_free": {"rev-vdW-DF2": [0.0, 0.0, 0.0], "r²SCAN+rVV10": [0.0, 0.0, 0.0], "optB88-vdW": [0.0, 0.0, 0.0], "RPBE": [-4.4, -3.8, -3.4], "range": [4.4, 3.8, 3.4], "range_without_RPBE": [0.0, 0.0, 0.0]}}}, "in_rev-vdW-DF2": {"apart": {"HI*": "no bond to the slab", "H*": "H to 1 Ir", "I*": "I to 3 Ir"}, "along_the_path": {"before": {"eV_against_the_top_on_the_structures_mesh": -0.25, "parting_I1–H2_Å": 1.69, "bonded": "no bond to the slab"}, "top": {"eV_against_the_top_on_the_structures_mesh": 0.0, "parting_I1–H2_Å": 1.63, "bonded": "no bond to the slab"}, "after": {"eV_against_the_top_on_the_structures_mesh": -1.71, "parting_I1–H2_Å": 3.11, "bonded": "I to 3 Ir; H to 1 Ir"}}, "at_the_top": {"bonds_to_the_slab_Å": "none, and the nearest contact is 3.62 Å", "own_bonds_Å": {"I1–H2": 1.63}, "bader_charge_e": 0.03, "bader_charges_e": {"I1": 0.09, "H2": -0.06}, "work_function_eV": {"the_layer_alone": 3.1, "with_it": 3.16}, "wavenumbers_cm-1": "209i 24 26 40 116 2172", "to_the_nearest_spectators_Å": ["H2–H(l) 2.19", "I1–H(l) 3.44", "I1–C(l) 3.48"], "structure_Å": "I1 0.00 0.00 3.37; H2 -1.09 -1.18 3.69; H(l) -2.29 -3.00 3.80; H(l) -1.62 3.03 3.15; C(l) 3.17 1.27 2.69"}}, "notes": ["HI* is bound differently on the clean face (I to 1 Ir), so the two faces' values are of unlike states.", "Some of the clean face's values are from a cell of another width."], "doubts": ["The barrier to getting through the layer from the gas has no estimate here, and may be what limits this step.", "Some of these results are doubtful; see the notes after them."], "notes_on_the_results": {"doubts": ["In rev-vdW-DF2 2 of 4 starts of HI* on the clean face didn't stay as they were. The lowest of those became H* + I*, 1.78 eV below the given state, which may be short-lived."]}, "run_times": ["a search for a fragment's layers with the learned potential PET-MAD (270 atoms): 10,262 s on 16 vCPUs (AMD EPYC).", "anneals by molecular dynamics, and relaxations with a learned potential, and not DFT (210 atoms): 48 s on one shared H100.", "relaxations with a learned potential, and not DFT (210 atoms): 1 s on one shared H100.", "rev-vdW-DF2 relaxation of a slab in our DFT code, 4 runs (210 atoms): 426 to 557 s each on 16 vCPUs (AMD EPYC).", "rev-vdW-DF2 single point on a slab in our DFT code, with a search for lower electronic states, 2 runs (210 to 212 atoms): 1,086 to 1,980 s each on 32 vCPUs (Intel Xeon).", "a search for a fragment's poses with the learned potential PET-MAD (152 atoms): 255 s on 16 vCPUs (AMD EPYC).", "a search for a fragment's poses among spectators with the learned potential PET-MAD (212 atoms): 991 s on 16 vCPUs (Intel Xeon).", "a search for a step's saddles with the learned potential PET-MAD (212 atoms): 5,698 s on 16 vCPUs (Intel Xeon).", "rev-vdW-DF2 search for a saddle and its ends in our DFT code, with the learned potential PET-MAD choosing the steps (212 atoms): 10,828 s on 16 vCPUs (Intel Xeon).", "r²SCAN+rVV10 single point on a slab in our DFT code, with a search for lower electronic states, 2 runs (210 to 212 atoms): 612 to 898 s each on 32 vCPUs (Intel Xeon).", "optB88-vdW single point on a slab in our DFT code, with a search for lower electronic states, 2 runs (210 to 212 atoms): 194 to 321 s each on 32 vCPUs (Intel Xeon).", "RPBE single point on a slab in our DFT code, with a search for lower electronic states, 2 runs (210 to 212 atoms): 217 to 443 s each on 32 vCPUs (Intel Xeon).", "rev-vdW-DF2 single point on a slab in our DFT code, with a search for lower electronic states (210 atoms): 254 s on 16 vCPUs (Intel Xeon).", "rev-vdW-DF2 force constants of an adsorbate by finite differences in our DFT code (212 atoms): 1,273 s on 16 vCPUs (Intel Xeon)."]}